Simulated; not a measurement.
{"formula": "Rh3Bi2As", "space_group": "Cmc2_1", "property": "electric field gradients and quadrupole couplings", "method": {"name": "r²SCAN", "program": "dft", "known_error": "In our tests on 74 crystals, 83 quadrupole couplings of various elements lay typically 10% from the measured ones, and within 25% four times in five, though small ones can be far off."}, "notes": ["The gradients are for atoms at rest. Vzz is the tensor's principal value of largest size. A coupling is the size of eQVzz/h, for the isotope's tabulated quadrupole moment Q (Stone, IAEA, INDC(NDS)-0833, 2021, and for Bi arXiv:2503.19488). A site's number counts its element's sites in the structure's order. The gradients are calculated with harder PAW data than usual, which can change the gradients at elements other than Bi by about a tenth.", "Spin–orbit coupling is left out, which can move the gradients at and beside Bi. In our tests it moved some heavy elements' by next to nothing, and Bi's in Bi₂Se₃ by over half."], "caution": "Some of these results are doubtful; see the notes after them.", "values": {"sites": {"Rh1": {"Vzz_1e21_V_per_m2": -1.5, "asymmetry": 0.24}, "Rh2": {"Vzz_1e21_V_per_m2": 1.74, "asymmetry": 0.46}, "Bi": {"Vzz_1e21_V_per_m2": 51.9, "asymmetry": 0.54, "Vzz_axis": "at 73° to its shortest bond (to Rh)", "isotope": "209Bi", "quadrupole_coupling_size_MHz": 530, "highest_NQR_line_MHz": 86.2}, "As": {"Vzz_1e21_V_per_m2": 5.4, "asymmetry": 0.86, "isotope": "75As", "quadrupole_coupling_size_MHz": 40.6, "highest_NQR_line_MHz": 22.7}}}, "structure": {"cell": {"a": 11.842, "b": 6.759, "c": 5.73}, "sites": [["Rh", "4a", 0, 0.0412, 0], ["Rh", "8b", 0.1234, 0.4551, 0.0357], ["Bi", "8b", 0.1735, 0.171, 0.7131], ["As", "4a", 0, 0.3007, 0.3177]], "relaxed_in": "r²SCAN", "starting_structure": "a calculated one from the Alexandria database"}, "ground_state": {"method": "r²SCAN", "program": "dft", "energy_above_hull_meV_per_atom": 38, "magnetic_order": "none"}, "notes_on_the_results": {"notes": ["By Löwdin's projections, Bi's p orbital along the axis of Vzz holds 0.91 electrons, and the two across it 1.09 each on average. These counts move charge from anions to cations, so they compare only between sites with like neighbours, and to about 0.03 electron. In our tests an imbalance of under 0.2 electron followed the gradient poorly.", "At Rh1, Rh2 and As, a coarser mesh of k-points may change the gradient by up to a quarter, or by 0.04 × 10²¹ V/m² where it is small.", "Where the asymmetry is near 1, Vzz's sign and axis say little."]}, "run_times": {"this_property": ["r²SCAN single point with electric field gradients (12 atoms, 864 k-points, 800 eV cutoff): 77 s on 16 vCPUs (AMD EPYC).", "r²SCAN single point with electric field gradients (12 atoms, 360 k-points, 800 eV cutoff): 2.0 min on 4 vCPUs (AMD EPYC).", "r²SCAN single point (12 atoms, 360 k-points): 68 s on 4 vCPUs (AMD EPYC).", "Together these used 33 vCPU-minutes."]}}